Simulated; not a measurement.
{"formula": "CoGe", "space_group": "P2_13", "property": "Raman spectrum", "method": {"name": "harmonic modes at Γ, from force constants by displacements in r²SCAN", "program": "The DFT code, with our own scripts for the modes and their symmetries", "known_error": "In our tests on 8 metals, half of 23 measured Raman lines were met within 2.1%, but three were 13 to 15% off."}, "notes": ["Only a few kinds of bond are examined in naming a mode's motion, so it may also stretch others.", "The lines' areas aren't calculated.", "The magnetic order has less symmetry than the atoms, and the modes are averaged over its domains, so any splitting that it causes is left out.", "Scattering by magnons is left out.", "The k-points can move a metal's low modes far: in our tests a denser mesh raised one by half in one metal, and made a large imaginary one real in another.", "The remaining notes are on the crystal's structure and ground state.", "A real form can lie above another if it is made at high pressure or temperature. DFT can also misrank two forms, as r²SCAN puts rutile above anatase, and hcp Co above bcc.", "r²SCAN puts the magnetic metals Cr, Fe and Co too low in energy beside many of their compounds, so one that has been made can seem unstable, most of all where that element is among its competing phases."], "caution": "Some of these results are doubtful; see the notes after them.", "values": {"lines_allowed_by_symmetry": 9, "strongest_line_cm-1": null, "strongest_line_percent_of_area": null, "strongest_line_efficiency_1e-9_per_cm_per_sr": null, "total_efficiency_1e-9_per_cm_per_sr": null, "lines": [{"frequency_cm-1": 143, "symmetry": "E", "kinetic_energy_and_motion": "Ge 78%, Co 22%"}, {"frequency_cm-1": 151, "symmetry": "A", "kinetic_energy_and_motion": "Co 93%; stretches Co–Ge"}, {"frequency_cm-1": 157, "symmetry": "T", "kinetic_energy_and_motion": "Ge 63%, Co 37%"}, {"frequency_cm-1": 193, "symmetry": "T", "kinetic_energy_and_motion": "Ge 61%, Co 39%"}, {"frequency_cm-1": 222, "symmetry": "A", "kinetic_energy_and_motion": "Ge 93%"}, {"frequency_cm-1": 227, "symmetry": "T", "kinetic_energy_and_motion": "Co 75%, Ge 25%; stretches Co–Ge"}, {"frequency_cm-1": 238, "symmetry": "E", "kinetic_energy_and_motion": "Co 78%, Ge 22%"}, {"frequency_cm-1": 239, "symmetry": "T", "kinetic_energy_and_motion": "Co 65%, Ge 35%; stretches Co–Ge"}, {"frequency_cm-1": 295, "symmetry": "T", "kinetic_energy_and_motion": "Ge 61%, Co 39%; stretches Co–Ge"}], "optical_modes_by_where_symmetry_allows_them": {"Raman": "2A + 2E", "Raman and infrared": "5T"}}, "structure": {"cell": {"a": 4.587}, "sites": [["Co", "4a", 0.1138, 0.1138, 0.1138], ["Ge", "4a", 0.4103, 0.4103, 0.4103]], "relaxed_in": "r²SCAN", "starting_structure": "a calculated one from the Materials Project"}, "ground_state": {"method": "r²SCAN", "program": "dft", "energy_above_hull_meV_per_atom": 84, "magnetic_order": "antiferromagnetic", "kind_of_order_is_decided_in_this_method": false}, "notes_on_the_results": {"notes": ["In r²SCAN the crystal has no gap, so any laser would be in resonance.", "A separate calculation of its harmonic spectrum, by frozen waves, found no imaginary mode at its own wavevectors.", "The remaining notes are on the crystal's structure and ground state.", "The crystal lies 84 meV per atom above another structure of this formula, one built by analogy with a form of NiGe, in space group Pnma.", "The magnetic order is undecided, since the lowest states are too close to rank with confidence. DFT often gives a metal weak moments that the real one lacks, so this one's may not be real.", "In its magnetic order, a distortion strains the crystal by up to 0.5% and shifts atoms by up to 0.02 Å, which is averaged out in the structure that is given."]}, "run_times": {"this_property": ["r²SCAN finite-difference Γ-point phonons with their ground state (16 atoms, 8×8×8 k-mesh, spin-polarised): 3.0 h on 16 vCPUs (AMD EPYC)."]}}